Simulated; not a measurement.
{"formula": "C14H14Br2O2Se", "space_group": "P-1", "property": "orbital make-up of the electronic states", "method": {"name": "r²SCAN+rVV10, with Löwdin's projections of the states", "program": "our DFT code", "known_error": "In our tests on 61 crystals, our DFT code and VASP agreed within 0.05 eV on a centre and 1 point on a share nine times in ten, but another choice of orbitals often changes a share by 10 to 60% of itself, and typically moves a centre by 0.1 eV, or by 0.3 for an early metal's d and 0.7 for a metal's p."}, "notes": ["Our DFT code projects the states on free atoms' orbitals, made orthogonal by Löwdin's method, and our own script averages over energy, so counts and shares are approximate.", "A shell's centre is the mean energy of the middle 80% of its filled states, over all its element's atoms, and its marks are the means around their 10% and 90% points. Its count includes its share of the bonds, so a formally empty shell has one too.", "What a shell has below the lowest energy that is counted, as in the 2s bands of N, O and F, is left out, so its count can be short.", "Energies are from the valence-band top, and states are counted down to −12 eV. A shell may have gaps between its marks, so its centre is a mean and needn't be a level. Weight in a distant band can pull a mark far out, and the centre too.", "The shares of the highest filled and the lowest empty state are means over any states that are degenerate with them. Those within 0.3 eV can differ, since a flatter band nearby can outweigh that state.", "The rest of the states lies in shells that aren't named, such as most elements' outer s, or in no orbital, as between the atoms.", "These states are calculated without spin–orbit coupling, which would split Br 4p and Se 4p.", "The remaining notes are on the crystal's structure and ground state.", "In a crystal of molecules, the gap in r²SCAN+rVV10 was typically 35 to 45% narrower than by G₀W₀ in our tests."], "values": {"filled_shells": {"C 2p": {"electrons_per_atom": 2.8, "centre_eV": -4.87, "lower_mark_eV": -9.2, "upper_mark_eV": -1.0}, "H 1s": {"electrons_per_atom": 0.7, "centre_eV": -5.56, "lower_mark_eV": -9.8, "upper_mark_eV": -2.8}, "O 2p": {"electrons_per_atom": 4.2, "centre_eV": -4.38, "lower_mark_eV": -7.9, "upper_mark_eV": -0.8}, "Se 4p": {"electrons_per_atom": 3.1, "centre_eV": -4.52, "lower_mark_eV": -7.3, "upper_mark_eV": -2.5}, "Br 4p": {"electrons_per_atom": 5.4, "centre_eV": -1.18, "lower_mark_eV": -3.3, "upper_mark_eV": -0.5}}, "shares_within_0.3_eV_of_the_valence_band_top_percent": {"C 2p": 55, "O 2p": 22, "Br 4p": 18, "H 1s": 3, "Se 4p": 1, "the rest": 2}, "shares_within_0.3_eV_of_the_conduction_band_bottom_percent": {"Br 4p": 42, "Se 4p": 36, "C 2p": 15, "O 2p": 2, "the rest": 5}, "shares_of_the_highest_filled_state_percent": {"C 2p": 40, "Br 4p": 34, "O 2p": 18, "Se 4p": 3, "H 1s": 2, "the rest": 3}, "shares_of_the_lowest_empty_state_percent": {"Br 4p": 39, "Se 4p": 32, "C 2p": 20, "O 2p": 3, "H 1s": 1, "the rest": 5}}, "structure": {"cell": {"a": 7.676, "b": 8.589, "c": 11.505, "alpha": 85.06, "beta": 87.19, "gamma": 75.33}, "sites": [["C", "2i", 0.0334, 0.0469, 0.3339], ["C", "2i", 0.0445, 0.6633, 0.7046], ["C", "2i", 0.0836, 0.1906, 0.3008], ["C", "2i", 0.1119, 0.763, 0.3624], ["C", "2i", 0.1459, 0.9491, 0.6346], ["C", "2i", 0.1825, 0.273, 0.9784], ["C", "2i", 0.2242, 0.6621, 0.679], ["C", "2i", 0.2361, 0.8409, 0.036], ["C", "2i", 0.2296, 0.3829, 0.8959], ["C", "2i", 0.2403, 0.1069, 0.9648], ["C", "2i", 0.2748, 0.8031, 0.6423], ["C", "2i", 0.332, 0.3267, 0.7978], ["C", "2i", 0.349, 0.0515, 0.8681], ["C", "2i", 0.3941, 0.1624, 0.7846], ["H", "2i", 0.0031, 0.5529, 0.7279], ["H", "2i", 0.009, 0.7519, 0.3032], ["H", "2i", 0.0597, 0.7571, 0.4521], ["H", "2i", 0.1037, 0.3126, 0.0559], ["H", "2i", 0.1867, 0.0581, 0.6055], ["H", "2i", 0.1765, 0.7856, 0.1109], ["H", "2i", 0.1829, 0.8149, 0.9553], ["H", "2i", 0.2235, 0.1865, 0.2788], ["H", "2i", 0.1906, 0.5105, 0.9093], ["H", "2i", 0.2315, 0.6653, 0.3526], ["H", "2i", 0.3822, 0.7941, 0.0354], ["H", "2i", 0.3981, 0.9238, 0.857], ["H", "2i", 0.4143, 0.7999, 0.6198], ["H", "2i", 0.4779, 0.1198, 0.7094], ["O", "2i", 0.1655, 0.9096, 0.3334], ["O", "2i", 0.1858, 0.0105, 0.0492], ["Se", "2i", 0.4151, 0.4684, 0.6825], ["Br", "2i", 0.2802, 0.3573, 0.5121], ["Br", "2i", 0.4129, 0.4269, 0.1639]], "relaxed_in": "r²SCAN+rVV10", "starting_structure": "a measured one from the Crystallography Open Database"}, "ground_state": {"method": "r²SCAN+rVV10", "program": "our DFT code", "energy_above_hull_meV_per_atom": 213, "magnetic_order": "none"}, "notes_on_the_results": {"notes": ["The remaining notes are on the crystal's structure and ground state.", "Its volume ends 5% smaller than in the measured structure from which it began. The calculation leaves out thermal and zero-point expansion."]}, "run_times": {"this_property": ["Our DFT code, r²SCAN+rVV10 single point with density of states (66 atoms, 36 k-points, 280-point k-mesh for the density of states): 3.1 min on 16 vCPUs (AMD EPYC)."]}}